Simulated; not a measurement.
{"formula": "TiO2", "space_group": "P4_2/mnm", "property": "the gap and the moments in a hybrid functional", "method": {"name": "a hybrid functional, starting from the crystal as relaxed in r²SCAN", "program": "dft", "settings": {"hybrid": "r2SCAN0"}, "run_in": "r²SCAN0", "as_run": ["The DFT code calculated the crystal as relaxed in r²SCAN, with no atom moved, in r²SCAN0, which has 25% exact exchange at every range, with the rest of exchange and correlation from r²SCAN."], "in_general": "Bands and any moments are made self-consistent in the hybrid from the ground state's magnetic order, with atoms held and without spin–orbit coupling. The less a crystal screens, the more exact exchange it needs. In our tests against 125 nonmagnetic solids' measured gaps, HSE06 was mostly nearer where PBE0 gave under 5 eV, which averaged 0.5 too wide. PBE0 was nearer above. Beyond 6.5 eV both fell short. The DFT code gives the levels and the moments, and our own scripts find the band edges among them."}, "notes": ["The DFT code calculated the crystal as relaxed in r²SCAN, with no atom moved, in r²SCAN0, which has 25% exact exchange at every range, with the rest of exchange and correlation from r²SCAN."], "values": {"band_gap_by_r²SCAN0_in_eV": 4.42}, "structure": {"cell": {"a": 4.597, "c": 2.953}, "sites": [["Ti", "2a", 0, 0, 0], ["O", "4f", 0.3046, 0.3046, 0]], "relaxed_in": "r²SCAN", "starting_structure": "a measured one from the Crystallography Open Database"}, "notes_on_the_results": {"notes": ["Band gap (r²SCAN0): 4.42 eV, direct, at Γ. r²SCAN's own gap is 2.22 eV, and direct."]}, "run_times": {"this_calculation": ["r²SCAN0 single point with band energies (6 atoms, 200 k-points, bands at 3 k-points): 51 s on 16 vCPUs (Intel Xeon)."]}}